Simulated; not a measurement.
{"material": "amorphous Zr₀.₇Nb₀.₃O₂.₁₅ on GaN", "family": "amorphous insulators on GaN and silicon carbide", "design": {"channel": "GaN", "host": "Zr", "guest": "Nb", "share": 0.3, "nitrogen": 0}, "what": "one cell of amorphous Zr₀.₇Nb₀.₃O₂.₁₅", "formula": "Nb10Zr23O71", "method": "Quenched from the melt with the learned potential PET-MAD, which also gave the vibrations, and relaxed with its cell in r²SCAN (our DFT code). The gap with vibrations is from one snapshot, so its difference from the gap at rest is noisy. A gap is at Γ. It passes over one filled level for every 20 anions, and up to as many empty ones that are spread over fewer than ten atoms. The optical permittivity is from r²SCAN in VASP.", "check_against_measurements": {"summary": "Barriers for holes were compared with 18 photoemission values from three groups, mostly of simple oxides on GaN. A change of insulator within one group's values was 0.63 eV off, against 1.03 eV for predicting no change, but among the metal oxides alone it was hardly better than predicting no change. Barriers for electrons failed the same check (1.6 eV off, no better than no change), and oxynitrides, the interface's own dipole and the other properties are unchecked.", "properties": {"barrier for holes": {"bar": "missed, with an error in a change of 0.63 eV, where 0.5 was allowed and predicting no change gives 1.03", "least_change_taken_as_resolved": "0.65 eV"}}, "failed": {"barrier for electrons": "an error in a change of 1.63 eV, against a bar of 0.50 and 1.60 for predicting no change"}}, "known_limit": "Against 12 measured cases on GaN and SiC, ten of this method's conduction edges were within about 0.8 eV, as often high as low. MgO's was about 3 eV too low, and that of an oxide of Al and Ti 1.5 eV too high. So a change in the barrier for electrons between insulators was no better than predicting none.", "caveats": ["By our own rule, a cell is partly crystallised if its cations' strongest Bragg peak is over half a perfect crystal's. Glassy ones have 0.15 to 0.4 of it, and some lie between.", "The hybrid's gaps of these glasses can miss those of real films by about 2 eV either way. Silica's is 9.9 eV against a measured 8.9 (Afanas'ev and Stesmans, 2000), and MgO's barriers on GaN are 2.3 eV for holes and 0.1 for electrons, against a measured 1.2 and 2.8 (Supardan and colleagues, 2019)."], "quench_ps": 14.4, "partly_crystallised": false, "density_g_cm3": 5.115, "optical_permittivity_zz": 4.599, "gap_ev": {"r2scan": 4.0, "hse06": 4.548, "dielectric_dependent_pbe0": 5.014, "dielectric_dependent_pbe0_with_vibrations": 4.797}, "cations": {"Nb": {"anions_around": 5.9, "median_bond_angstrom": 1.99}, "Zr": {"anions_around": 6.652, "median_bond_angstrom": 2.122}}, "largest_force_left_ev_angstrom": 0.015, "structure_from_learned_potential": {"lattice_angstrom": [[11.138, 0.0, 0.0], [0.0, 11.138, 0.0], [0.0, 0.0, 11.138]], "sites_fractional": [["O", 0.0337, 0.1839, 0.9802], ["Nb", 0.0408, 0.874, 0.6479], ["Zr", 0.7795, 0.4664, 0.3029], ["Zr", 0.473, 0.4049, 0.1263], ["O", 0.2174, 0.3738, 0.8745], ["O", 0.9553, 0.6472, 0.0839], ["O", 0.3371, 0.0649, 0.3434], ["Zr", 0.5482, 0.301, 0.4], ["Nb", 0.2052, 0.2165, 0.947], ["Zr", 0.7408, 0.506, 0.6072], ["O", 0.0879, 0.2237, 0.7769], ["O", 0.8242, 0.2042, 0.8218], ["Zr", 0.2783, 0.1962, 0.2333], ["Zr", 0.2009, 0.5184, 0.2634], ["O", 0.7658, 0.6935, 0.6081], ["O", 0.0567, 0.4692, 0.3854], ["O", 0.6459, 0.5975, 0.7625], ["O", 0.3658, 0.5435, 0.7432], ["Zr", 0.5076, 0.8877, 0.6261], ["O", 0.8241, 0.4288, 0.1246], ["Zr", 0.7145, 0.0475, 0.2205], ["Nb", 0.9561, 0.1137, 0.8177], ["O", 0.8769, 0.0424, 0.4404], ["O", 0.427, 0.7234, 0.5631], ["O", 0.6055, 0.4036, 0.9845], ["O", 0.2228, 0.3427, 0.3237], ["O", 0.8561, 0.5659, 0.4495], ["O", 0.4321, 0.7654, 0.3047], ["O", 0.4397, 0.4383, 0.491], ["Zr", 0.4338, 0.617, 0.4086], ["O", 0.2769, 0.088, 0.8758], ["O", 0.6375, 0.8522, 0.4988], ["Zr", 0.2921, 0.7004, 0.6841], ["O", 0.9424, 0.8525, 0.1452], ["O", 0.0878, 0.6837, 0.2951], ["O", 0.9038, 0.0633, 0.2118], ["O", 0.4004, 0.8285, 0.7639], ["Zr", 0.1168, 0.7728, 0.1277], ["O", 0.7764, 0.7008, 0.9394], ["O", 0.4207, 0.5169, 0.9814], ["O", 0.7196, 0.1814, 0.1008], ["O", 0.6252, 0.6106, 0.4413], ["Zr", 0.3296, 0.3606, 0.6156], ["O", 0.9259, 0.7888, 0.4618], ["O", 0.107, 0.9437, 0.4911], ["O", 0.6636, 0.8724, 0.7772], ["Nb", 0.7655, 0.7397, 0.7798], ["O", 0.2399, 0.7126, 0.8629], ["O", 0.5234, 0.0413, 0.733], ["Nb", 0.2439, 0.0554, 0.4786], ["O", 0.3874, 0.5176, 0.2415], ["O", 0.4659, 0.9438, 0.9775], ["Zr", 0.0407, 0.4038, 0.7589], ["O", 0.1182, 0.1467, 0.3477], ["O", 0.9812, 0.2651, 0.5484], ["O", 0.3249, 0.2951, 0.0685], ["O", 0.6701, 0.1659, 0.3609], ["O", 0.2408, 0.2083, 0.5509], ["O", 0.3114, 0.8224, 0.0853], ["Zr", 0.9648, 0.9284, 0.3341], ["O", 0.7081, 0.16, 0.623], ["O", 0.9256, 0.7902, 0.7486], ["O", 0.7707, 0.8692, 0.2971], ["O", 0.9545, 0.02, 0.6745], ["O", 0.196, 0.1117, 0.0989], ["Zr", 0.749, 0.2961, 0.9734], ["Zr", 0.0252, 0.025, 0.082], ["Zr", 0.2492, 0.549, 0.9319], ["Zr", 0.786, 0.7618, 0.1143], ["O", 0.8982, 0.302, 0.333], ["O", 0.6114, 0.1799, 0.886], ["Nb", 0.7445, 0.7391, 0.4292], ["O", 0.1202, 0.9266, 0.2335], ["O", 0.4517, 0.2619, 0.253], ["Nb", 0.4706, 0.8412, 0.1602], ["O", 0.1224, 0.8931, 0.9871], ["Nb", 0.5719, 0.2049, 0.7069], ["O", 0.5409, 0.9831, 0.2138], ["O", 0.2057, 0.6078, 0.0982], ["O", 0.0822, 0.4152, 0.1357], ["Nb", 0.0524, 0.2966, 0.4023], ["O", 0.2537, 0.5962, 0.4277], ["O", 0.7704, 0.6471, 0.2592], ["Zr", 0.0374, 0.633, 0.4593], ["O", 0.0635, 0.5353, 0.8899], ["O", 0.6107, 0.4216, 0.259], ["O", 0.1689, 0.9025, 0.7397], ["O", 0.1679, 0.441, 0.6356], ["O", 0.919, 0.9968, 0.9287], ["O", 0.7177, 0.9369, 0.0531], ["Zr", 0.2925, 0.8974, 0.9103], ["O", 0.1199, 0.7105, 0.6057], ["O", 0.59, 0.7424, 0.1095], ["O", 0.7122, 0.3745, 0.4707], ["Zr", 0.5262, 0.4753, 0.8278], ["Zr", 0.8132, 0.1943, 0.4831], ["Nb", 0.9684, 0.4864, 0.0405], ["O", 0.3605, 0.9691, 0.5592], ["O", 0.4338, 0.3207, 0.7615], ["O", 0.9004, 0.3887, 0.9129], ["O", 0.8984, 0.4784, 0.6752], ["O", 0.6503, 0.3751, 0.7219], ["O", 0.4824, 0.2239, 0.5572], ["Zr", 0.6171, 0.9996, 0.915]]}, "structure_after_r2scan": {"lattice_angstrom": [[11.19, 0.006, -0.1], [0.006, 11.393, -0.006], [-0.1, -0.006, 10.602]], "sites_fractional": [["O", 0.0614, 0.2345, 0.0293], ["Nb", 0.031, 0.8876, 0.6518], ["Zr", 0.7953, 0.466, 0.289], ["Zr", 0.478, 0.4215, 0.1284], ["O", 0.2099, 0.3823, 0.8497], ["O", 0.9477, 0.5191, 0.1902], ["O", 0.3265, 0.0931, 0.335], ["Zr", 0.5642, 0.3008, 0.4058], ["Nb", 0.2197, 0.2263, 0.9337], ["Zr", 0.7451, 0.5102, 0.6084], ["O", 0.0857, 0.2062, 0.7948], ["O", 0.7511, 0.131, 0.8028], ["Zr", 0.2716, 0.2347, 0.2329], ["Zr", 0.2042, 0.5263, 0.2911], ["O", 0.7883, 0.6918, 0.616], ["O", 0.0645, 0.4777, 0.408], ["O", 0.6435, 0.5969, 0.7567], ["O", 0.3609, 0.5379, 0.7242], ["Zr", 0.5029, 0.8893, 0.6244], ["O", 0.8271, 0.3501, 0.097], ["Zr", 0.7243, 0.0464, 0.2163], ["Nb", 0.9253, 0.1319, 0.7881], ["O", 0.8484, 0.0468, 0.4028], ["O", 0.4389, 0.7292, 0.5668], ["O", 0.6033, 0.4125, 0.9847], ["O", 0.2537, 0.3568, 0.3949], ["O", 0.8534, 0.5739, 0.4413], ["O", 0.4471, 0.762, 0.3022], ["O", 0.4827, 0.4469, 0.4934], ["Zr", 0.4559, 0.617, 0.4163], ["O", 0.2919, 0.0989, 0.8615], ["O", 0.6416, 0.8499, 0.501], ["Zr", 0.2896, 0.6915, 0.6694], ["O", 0.9572, 0.7951, 0.1587], ["O", 0.1199, 0.6905, 0.3288], ["O", 0.9111, 0.0403, 0.1816], ["O", 0.3804, 0.831, 0.764], ["Zr", 0.1377, 0.7826, 0.1405], ["O", 0.8001, 0.6826, 0.9407], ["O", 0.4143, 0.5307, 0.9765], ["O", 0.6971, 0.1421, 0.0537], ["O", 0.6333, 0.6152, 0.4662], ["Zr", 0.3303, 0.3861, 0.583], ["O", 0.9201, 0.7943, 0.4626], ["O", 0.0916, 0.9561, 0.485], ["O", 0.647, 0.8631, 0.7832], ["Nb", 0.762, 0.745, 0.7837], ["O", 0.2147, 0.6858, 0.8479], ["O", 0.5313, 0.0473, 0.7167], ["Nb", 0.2361, 0.0612, 0.4731], ["O", 0.384, 0.5278, 0.2509], ["O", 0.4691, 0.955, 0.9766], ["Zr", 0.0308, 0.3846, 0.758], ["O", 0.1142, 0.1778, 0.346], ["O", 0.9632, 0.2618, 0.5861], ["O", 0.3265, 0.3169, 0.0524], ["O", 0.6915, 0.1979, 0.3153], ["O", 0.2123, 0.1976, 0.564], ["O", 0.3175, 0.8242, 0.0819], ["Zr", 0.9606, 0.9246, 0.3284], ["O", 0.6649, 0.1969, 0.5611], ["O", 0.9134, 0.822, 0.7618], ["O", 0.7713, 0.8652, 0.2872], ["O", 0.9309, 0.0299, 0.6486], ["O", 0.2314, 0.1146, 0.0912], ["Zr", 0.7225, 0.282, 0.9383], ["Zr", 0.0581, 0.0469, 0.082], ["Zr", 0.2377, 0.5427, 0.9402], ["Zr", 0.7784, 0.7653, 0.11], ["O", 0.9225, 0.3151, 0.3521], ["O", 0.5572, 0.1987, 0.8833], ["Nb", 0.7455, 0.7416, 0.4261], ["O", 0.1212, 0.9396, 0.2382], ["O", 0.4476, 0.2838, 0.2546], ["Nb", 0.4794, 0.8455, 0.1543], ["O", 0.1272, 0.9022, 0.9931], ["Nb", 0.5533, 0.2132, 0.6969], ["O", 0.5567, 0.978, 0.2222], ["O", 0.1884, 0.6083, 0.11], ["O", 0.1398, 0.3825, 0.1887], ["Nb", 0.0784, 0.3105, 0.4531], ["O", 0.2835, 0.5775, 0.4851], ["O", 0.7464, 0.6484, 0.256], ["Zr", 0.022, 0.6356, 0.4762], ["O", 0.0349, 0.4802, 0.9391], ["O", 0.6186, 0.434, 0.2525], ["O", 0.1549, 0.9283, 0.7469], ["O", 0.1457, 0.4065, 0.6118], ["O", 0.9499, 0.0398, 0.9215], ["O", 0.7293, 0.9242, 0.0383], ["Zr", 0.2976, 0.9194, 0.9062], ["O", 0.1105, 0.7276, 0.6129], ["O", 0.586, 0.7449, 0.0886], ["O", 0.7305, 0.3862, 0.4634], ["Zr", 0.5212, 0.4801, 0.8221], ["Zr", 0.8212, 0.2044, 0.4664], ["Nb", 0.99, 0.3973, 0.0838], ["O", 0.3543, 0.9673, 0.5477], ["O", 0.4313, 0.3339, 0.7452], ["O", 0.886, 0.3013, 0.8464], ["O", 0.9116, 0.4967, 0.6758], ["O", 0.6574, 0.3671, 0.7397], ["O", 0.4472, 0.2343, 0.542], ["Zr", 0.6231, 0.0217, 0.9124]]}, "run_times": ["r²SCAN and HSE06 on the channel's crystal in our DFT code (4 atoms): 11 s on 16 vCPUs (Intel Xeon).", "melt, quench and vibrations of the glass with PET-MAD, 6 runs (104 atoms): 1,535 to 2,185 s each on 4 vCPUs (AMD EPYC).", "r²SCAN relaxation of the glass in our DFT code, 6 runs (104 atoms): 171 to 678 s each on 16 vCPUs (AMD EPYC, Intel Xeon).", "levels of the glass in our DFT code, once with HSE06 and twice with dielectric-dependent PBE0, 6 runs (104 atoms): 225 to 460 s each on 16 vCPUs (AMD EPYC, Intel Xeon).", "melt and quench of the insulator on the channel with PET-MAD, 10 runs (281 atoms): 625 to 1,730 s each on 16 vCPUs (AMD EPYC, Intel Xeon).", "r²SCAN relaxation of the stack in our DFT code, 10 runs (371 atoms): 413 to 655 s each on 16 vCPUs (AMD EPYC, Intel Xeon)."]}